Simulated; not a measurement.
{"formula": "La2MnIr4P3", "space_group": "P-4m2", "property": "Mössbauer parameters", "of": {"nucleus": "193Ir"}, "method": {"name": "r²SCAN", "program": "dft", "known_error": "These runs use the DFT code's usual PAW data, as the ground state did."}, "notes": ["The hyperfine field rests on the calculated magnetic order, leaves out its orbital and dipolar parts, which can be as large, and isn't given as a value. It has hardly been tested at this nucleus, and may be several times off.", "Spin–orbit coupling is left out, which can move the gradients at and beside Ir. In our tests it moved some heavy elements' by next to nothing, and Bi's in Bi₂Se₃ by over half.", "The gradients are those of the magnetic state, whose order, uneven filling of the orbitals or slight distortion can give a site a gradient or an asymmetry that the structure's symmetry forbids.", "The remaining notes are on the crystal's structure and ground state.", "r²SCAN can give a metal moments that are too large, or that the real one lacks, and can choose the wrong order."], "values": {"sites": {"Ir1": {"isomer_shift_mm_per_s": -0.9, "quadrupole_splitting_mm_per_s": -2.62, "Vzz_1e21_V_per_m2": -17.0, "asymmetry": 0, "Vzz_axis": "along c", "contact_hyperfine_field_T": null}, "Ir2": {"isomer_shift_mm_per_s": -0.97, "quadrupole_splitting_mm_per_s": -1.85, "Vzz_1e21_V_per_m2": -12.0, "asymmetry": 0, "Vzz_axis": "along c", "contact_hyperfine_field_T": null}, "Ir3": {"isomer_shift_mm_per_s": 0.84, "quadrupole_splitting_mm_per_s": 4.26, "Vzz_1e21_V_per_m2": 26.9, "asymmetry": 0.39, "Vzz_axis": "at right angles to c", "contact_hyperfine_field_T": null}}, "mean_isomer_shift_mm_per_s": -0.05}, "structure": {"cell": {"a": 4.142, "c": 10.003}, "sites": [["La", "2g", 0, 0.5, 0.2482], ["Mn", "1a", 0, 0, 0], ["Ir", "1c", 0.5, 0.5, 0.5], ["Ir", "1d", 0, 0, 0.5], ["Ir", "2g", 0, 0.5, 0.8712], ["P", "1b", 0.5, 0.5, 0], ["P", "2g", 0, 0.5, 0.6354]], "relaxed_in": "r²SCAN", "starting_structure": "a calculated one from the Alexandria database"}, "ground_state": {"method": "r²SCAN", "program": "dft", "energy_above_hull_meV_per_atom": 60, "magnetic_order": "antiferromagnetic"}, "notes_on_the_results": {"notes": ["The parameters are for atoms at rest. Velocities are for the γ ray of 73 keV. The splitting has the sign of eQVzz, for the ground level's tabulated quadrupole moment Q of +751 mb (Stone, IAEA, INDC(NDS)-0833, 2021). A site's number counts its element's sites in the structure's order.", "At Ir1 the calculation gives a contact hyperfine field of zero.", "At Ir2 the calculation gives a contact hyperfine field of size 1.0 T.", "At Ir3 the calculation gives a contact hyperfine field of zero.", "By Löwdin's projections in the DFT code, Ir1's d orbitals hold 8.03 electrons, and dxy + dx²−y² − (dxz + dyz)/2 − dz² is −0.21, with z along the axis of Vzz; Ir2's d orbitals hold 8.03 electrons, and dxy + dx²−y² − (dxz + dyz)/2 − dz² is −0.16, with z along the axis of Vzz; Ir3's d orbitals hold 8.10 electrons, and dxy + dx²−y² − (dxz + dyz)/2 − dz² is −0.03, with z along the axis of Vzz. These counts move charge from anions to cations, so they compare only between sites with like neighbours, and to about 0.03 electron. A positive imbalance makes Vzz more positive, but uneven p orbitals, which aren't counted, often outweigh it.", "The isomer shift is against Ir metal, from the density at the nucleus by a straight line that is fitted to the measured shifts of 7 sites. So few sites make the known error itself unsure, and five of them are complex ions, which we calculated in salts of our own choice."]}, "run_times": {"this_property": ["r²SCAN single point with electric field gradients (20 atoms, 576 k-points, spin-polarised): 3.0 min on 16 vCPUs (Intel Xeon).", "r²SCAN single point with electric field gradients on a coarser k-mesh as a check (20 atoms, 294 k-points, spin-polarised): 3.5 min on 4 vCPUs (Intel Xeon).", "r²SCAN single point (20 atoms, 288 k-points, spin-polarised): 1.7 min on 16 vCPUs (AMD EPYC).", "Together these used 88 vCPU-minutes."]}}